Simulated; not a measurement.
{"formula": "Ag2CuAsO4", "space_group": "P1", "property": "electronic permittivity and Born charges", "method": {"name": "HSE06 perturbation theory, with the ions held, on the structure from r²SCAN", "program": "dft", "known_error": "In our tests of HSE06 on 19 crystals without moments, the electronic permittivity was typically 2% from the measured one, and at worst 35% too low."}, "notes": ["The indices and the reflectance, at normal incidence, hold well below the gap and above the vibrations, and the polarisability is by Clausius and Mossotti's relation. A single permittivity is a mean over directions, and the single index and the reflectance follow from the mean electronic permittivity. The principal indices are listed lowest first, and the birefringence is their spread.", "Tensors have x along a and y in the plane of a and b, and a Born tensor is that of the atom at its site's listed position, with a row for each direction of the field. An element's sites are numbered in the structure's order.", "The structure's stability wasn't tested in HSE06.", "The remaining notes are on the crystal's structure and ground state.", "r²SCAN binds monovalent Cu in oxides too weakly against divalent Cu and the metal, by about 0.1 eV for each Cu atom in our test against measurement. So it makes Cu₂O unstable against CuO and Cu, though the real one is stable.", "r²SCAN puts Cu's and Ag's filled d levels too high, so such a compound's gap is typically 0.8 to 1.5 eV too narrow, and can close."], "caution": "Some of these results are doubtful; see the notes after them.", "values": {"electronic_permittivity": 4.58, "refractive_index": 2.14, "principal_refractive_indices": [2.095, 2.144, 2.18], "birefringence": 0.086, "reflectance_below_the_gap": 0.132, "electronic_polarisability_Å3_per_formula_unit": 14.0, "electronic_permittivity_tensor": [[4.64, -0.09, 0.01], [-0.09, 4.63, 0.12], [0.01, 0.12, 4.46]], "born_charges_e": [{"site": "Ag1", "mean": 1.33, "tensor": [[1.37, -0.1, -0.17], [0.1, 1.35, -0.04], [-0.14, -0.08, 1.26]]}, {"site": "Ag2", "mean": 1.42, "tensor": [[1.58, -0.01, -0.13], [0.1, 1.54, -0.09], [-0.07, -0.05, 1.12]]}, {"site": "Cu", "mean": 1.06, "tensor": [[0.94, 0.27, -0.19], [0.04, 1.03, -0.49], [-0.21, -0.43, 1.23]]}, {"site": "As", "mean": 3.53, "tensor": [[3.41, 0.3, 0.14], [0.02, 3.65, -0.02], [-0.33, -0.38, 3.54]]}, {"site": "O1", "mean": -1.9, "tensor": [[-1.78, 0.18, 0.51], [0.05, -2.04, 0.05], [0.48, 0.03, -1.89]]}, {"site": "O2", "mean": -1.73, "tensor": [[-1.53, -0.48, 0.33], [-0.62, -1.94, 0.65], [0.6, 0.74, -1.73]]}, {"site": "O3", "mean": -1.81, "tensor": [[-2.06, 0.1, -0.07], [0.39, -1.63, 0.24], [-0.14, 0.35, -1.74]]}, {"site": "O4", "mean": -1.89, "tensor": [[-1.93, -0.25, -0.41], [-0.07, -1.96, -0.29], [-0.2, -0.16, -1.8]]}]}, "structure": {"cell": {"a": 4.998, "b": 5.058, "c": 5.294, "alpha": 63.7, "beta": 64.95, "gamma": 85.22}, "sites": [["Ag", "1a", 0, 0, 0], ["Ag", "1a", 0.1661, 0.7502, 0.5344], ["Cu", "1a", 0.3814, 0.6061, 0.9755], ["As", "1a", 0.7407, 0.3126, 0.4837], ["O", "1a", 0.0924, 0.2628, 0.2618], ["O", "1a", 0.5272, 0.9908, 0.6308], ["O", "1a", 0.6147, 0.5976, 0.2576], ["O", "1a", 0.753, 0.3794, 0.7667]], "relaxed_in": "r²SCAN", "starting_structure": "a calculated one from the Alexandria database"}, "ground_state": {"method": "r²SCAN", "program": "dft", "energy_above_hull_meV_per_atom": 71, "magnetic_order": "none"}, "notes_on_the_results": {"notes": ["Where the gap without exact exchange is narrow or closed, as it is here, HSE06's electronic permittivity can be far off."]}, "run_times": {"this_property": ["HSE06 single point (8 atoms, 80 k-points): 33 s on 16 vCPUs (Intel Xeon).", "HSE06 DFPT permittivity and Born charges with their ground state (8 atoms, 80 k-points, 96-point k-mesh for the field's response in a reduced basis, 384-point k-mesh for the sum of the electric susceptibility, 3×3×3 k-mesh for the exact exchange in that response): 24 min on 16 vCPUs (AMD EPYC).", "Together these used 6.6 vCPU-hours."]}}